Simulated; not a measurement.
{"formula": "C7H7NO3", "space_group": "P-1", "property": "Bader charges", "method": {"name": "r²SCAN+rVV10, with Bader's analysis of the density", "program": "our DFT code", "known_error": "In our tests on over 100 crystals, our DFT code's and VASP's mean charges of an element differed by 0.01 e in the median, and by about 0.3 e at most, in perchlorates, where our DFT code's match a calculation with all the electrons."}, "notes": ["Sites are numbered by element in the order of the structure's list, and are given only where an element's atoms differ by 0.05 e or more.", "A Bader charge is not an oxidation state: in a salt it's usually smaller, and in an alloy it also counts how the atoms share the space.", "Our own script averages the atoms' charges, and gives any maximum of the density on a bond between two like atoms of a non-metal or metalloid to those atoms.", "The remaining notes are on the crystal's structure and ground state.", "In a crystal of molecules, the gap in r²SCAN+rVV10 was typically 35 to 45% narrower than by G₀W₀ in our tests."], "values": {"mean_charges_e": {"C": 0.11, "H": 0.16, "O": -0.74, "N": 0.32}, "charges_of_unlike_sites_e": {"C1": -0.01, "C2": 0.01, "C3": 0.25, "C4": -0.03, "C5": 0.02, "C6": 0.01, "C7": 0.55, "H1": 0.06, "H2": 0.11, "H3": 0.05, "H4": 0.13, "H5": 0.03, "H6": 0.12, "H7": 0.61, "O1": -0.55, "O2": -0.49, "O3": -1.18}, "mean_basin_volumes_Å3": {"C": 9.5, "H": 5.3, "O": 15.6, "N": 6.8}}, "structure": {"cell": {"a": 6.127, "b": 7.178, "c": 7.694, "alpha": 111.05, "beta": 93.26, "gamma": 92.07}, "sites": [["C", "2i", 0.0645, 0.1641, 0.2921], ["C", "2i", 0.0766, 0.6753, 0.3491], ["C", "2i", 0.1273, 0.2445, 0.6195], ["C", "2i", 0.1412, 0.756, 0.6808], ["C", "2i", 0.2004, 0.1631, 0.4411], ["C", "2i", 0.2106, 0.6764, 0.5004], ["C", "2i", 0.2826, 0.7577, 0.8468], ["H", "2i", 0.1201, 0.1057, 0.1523], ["H", "2i", 0.1281, 0.6131, 0.2086], ["H", "2i", 0.1809, 0.7117, 0.9395], ["H", "2i", 0.3596, 0.1018, 0.4214], ["H", "2i", 0.3445, 0.9131, 0.9265], ["H", "2i", 0.368, 0.6117, 0.4776], ["H", "2i", 0.4362, 0.3411, 0.1048], ["O", "2i", 0.2007, 0.3183, 0.9349], ["O", "2i", 0.4463, 0.1724, 0.7503], ["O", "2i", 0.4568, 0.6322, 0.7893], ["N", "2i", 0.2675, 0.245, 0.7763]], "relaxed_in": "r²SCAN+rVV10", "starting_structure": "a measured one from the Crystallography Open Database"}, "ground_state": {"method": "r²SCAN+rVV10", "program": "our DFT code", "energy_above_hull_meV_per_atom": 388, "magnetic_order": "none"}, "notes_on_the_results": {"notes": ["The remaining notes are on the crystal's structure and ground state.", "Its volume ends 6% smaller than in the measured structure from which it began. The calculation leaves out thermal and zero-point expansion."]}, "run_times": {"this_property": ["Our DFT code, r²SCAN+rVV10 single point with Bader charges (36 atoms, 120 k-points): 18 s on 16 vCPUs (AMD EPYC)."]}}